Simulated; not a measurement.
{"formula": "BiCuPdSe3", "space_group": "P2_12_12_1", "property": "Bader charges", "method": {"name": "r²SCAN, with Bader's analysis of the density", "program": "our DFT code", "known_error": "In our tests on over 100 crystals, our DFT code's and VASP's mean charges of an element differed by 0.01 e in the median, and by about 0.3 e at most, in perchlorates, where our DFT code's match a calculation with all the electrons."}, "notes": ["Sites are numbered by element in the order of the structure's list, and are given only where an element's atoms differ by 0.05 e or more.", "A Bader charge is not an oxidation state: in a salt it's usually smaller, and in an alloy it also counts how the atoms share the space.", "Our own script averages the atoms' charges, and gives any maximum of the density on a bond between two like atoms of a non-metal or metalloid to those atoms.", "The values leave out spin–orbit coupling.", "The remaining notes are on the crystal's structure and ground state.", "r²SCAN puts Cu's and Ag's filled d levels too high, so such a compound's gap is typically 0.6 to 1.1 eV too narrow, and can close."], "caution": "The crystal's structure or ground state is in some doubt; see the notes after the results.", "values": {"mean_charges_e": {"Bi": 1.02, "Cu": 0.44, "Pd": 0.11, "Se": -0.52}, "charges_of_unlike_sites_e": {"Se1": -0.58, "Se2": -0.54, "Se3": -0.43}, "mean_basin_volumes_Å3": {"Bi": 26.1, "Cu": 14.6, "Pd": 19.6, "Se": 26.1}}, "structure": {"cell": {"a": 5.125, "b": 8.054, "c": 13.437}, "sites": [["Bi", "4a", 0.0879, 0.1216, 0.1326], ["Cu", "4a", 0.0301, 0.1147, 0.4393], ["Pd", "4a", 0.0068, 0.6342, 0.7503], ["Se", "4a", 0.2284, 0.1331, 0.9124], ["Se", "4a", 0.2331, 0.6331, 0.9142], ["Se", "4a", 0.2463, 0.3822, 0.7026]], "relaxed_in": "r²SCAN", "starting_structure": "a measured one from the Crystallography Open Database"}, "ground_state": {"method": "r²SCAN", "program": "our DFT code", "energy_above_hull_meV_per_atom": 0, "magnetic_order": "none"}, "notes_on_the_results": {"notes": ["The remaining notes are on the crystal's structure and ground state.", "The ground state's band edges weren't searched for again with spin–orbit coupling, so its gap with that may be too wide."]}, "run_times": {"this_property": ["Our DFT code, r²SCAN single point with Bader charges (24 atoms, 72 k-points): 51 s on 16 vCPUs (AMD EPYC)."]}}